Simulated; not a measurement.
{"formula": "SrCa4P8", "space_group": "C2/m", "property": "point defect", "of": {"defect": "O on P's site", "site": ["P", "8j", 0.2221, 0.3453, 0.7332]}, "method": {"name": "HSE06 supercell at one k-point, with the atoms held where r²SCAN left them after a search in PBEsol, and corrected for its size", "program": "VASP 6.6.1, with our DFT code for the band gap and the permittivities, and pydefect 0.10.1 for the correction"}, "notes": ["Charges from +1 to −1 were calculated, in a supercell of 52 atoms whose images lie 11.0 Å apart. There, at one mean-value k-point, away from Γ, VASP relaxed twelve defect structures with PBEsol, and then, with r²SCAN, the best at each charge that the defect held. A relaxation stops, often at its first step in the second functional, once it is predicted to gain under 4 meV more in the first or 8 meV in the second, and that gain is counted. One that runs out of steps may have up to 50 meV left. The size correction (after Kumagai and Oba) uses a static permittivity of 14.0 to 15.9 by axis. Of three sites it is on the one that is lowest at a charge of +1, by 0.10 and 5.14 eV in PBEsol. Its other charges were started only there, and on another site its levels may differ.", "Only the nearest neighbours are listed, so longer bonds may be left out.", "The remaining notes are on the crystal's structure and ground state.", "The gap in r²SCAN is typically 20 to 30% too narrow, by our tests."], "values": {"host_band_gap_eV": 1.87, "stable_charges": [1, -1], "transition_levels": [{"charges": "+1/-1", "above_valence_band_eV": 1.28, "below_conduction_band_eV": 0.59}]}, "structure": {"cell": {"a": 6.993, "b": 11.929, "c": 7.545, "beta": 107.18}, "sites": [["Sr", "2a", 0, 0, 0], ["Ca", "4g", 0, 0.3262, 0], ["Ca", "4h", 0, 0.1645, 0.5], ["P", "4i", 0.2805, 0, 0.7425], ["P", "4i", 0.4486, 0, 0.3386], ["P", "8j", 0.2221, 0.3453, 0.7332]], "relaxed_in": "r²SCAN", "starting_structure": "a calculated one, made by putting other elements into a structure from the Materials Project or the Crystallography Open Database and relaxing it with the learned potential PET-OMat"}, "ground_state": {"method": "r²SCAN", "program": "our DFT code", "energy_above_hull_meV_per_atom": 7, "magnetic_order": "none"}, "notes_on_the_results": {"notes": ["VASP then ran HSE06 on three of the defect's structures and on the perfect cell, with the atoms held. Those are the states that were stable in r²SCAN or might become so, and the hybrid hasn't tested any other charge. The valence-band top is the perfect cell's highest level, moved by r²SCAN's step from its k-point to the true top, and the gap of 1.9 eV is HSE06's by our DFT code.", "As the Fermi level rises through the gap, the defect's charge goes from +1 to −1. (+1/−1) lies 1.28 eV above the valence-band top and 0.59 eV below the conduction-band bottom. It takes more than one electron at once (negative U), and there the charge 0 lies 0.49 eV higher.", "Counting from the valence-band top, the study from r²SCAN's energies, in the same gap, has (+1/−1) at 1.17 eV.", "At a charge of +1, it has 1 P at 1.61 Å, where P had 1 P at 2.18 Å, and lies 0.8 Å off the site. At a charge of −1, it has 3 Ca at 2.19 to 2.32 Å and 1 Sr at 2.61 Å, where P had 1 P at 2.18 Å (of which 1 P is now 3.19 Å away), and lies 1.1 Å off the site, and one Ca atom has moved 0.8 Å towards the defect's site."], "on_the_method": {"known_error": "Twenty donors' levels were 0.13 eV from measured ones on average, but the eight deeper than 0.1 eV were 0.3 off and the worst 1.2."}}, "run_times": {"this_property": ["Our DFT code, r²SCAN single point (13 atoms, 32 k-points): 6 s on 4 vCPUs (AMD EPYC).", "Our DFT code, HSE06 single point with band energies (13 atoms, 63 k-points, bands at 6 k-points): 4.2 min on 16 vCPUs (AMD EPYC).", "Our DFT code, r²SCAN single point with band energies (13 atoms, 63 k-points, bands at 4 k-points): 9 s on 4 vCPUs (AMD EPYC).", "Our DFT code, r²SCAN DFPT Γ-point phonons, permittivity and Born charges with their ground state (13 atoms, 84 k-points, further k-points of its own for the field's response): 66 s on 16 vCPUs (AMD EPYC).", "pydefect, finite-size charge corrections, 13 runs: 2 to 3 s each on 4 vCPUs, summing to 27 s.", "Its runs, timed or not, include those on the perfect crystal, and the semilocal search for the defect's structures."]}}